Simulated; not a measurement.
{"formula": "C9H13NO10", "space_group": "P-1", "property": "effective masses", "method": {"name": "r²SCAN+rVV10 without spin–orbit coupling or phonons, as the bare bands' conductivity masses, averaged over each edge's carriers at 300 K", "program": "The DFT code and BoltzTraP2 26.3.1"}, "notes": ["A carrier's mass is the harmonic mean over directions.", "The distance to the next band is the least at one k-point, among the states within 0.1 eV of the edge.", "A density-of-states mass gives the effective density of states at 300 K, and can lie under the conductivity mass where a band isn't parabolic.", "Values are capped at 50 mₑ. A heavier mass is only rough, and the interpolation's noise can make it far too light.", "Coordinates of k are in the reciprocal axes of the conventional cell.", "The remaining notes are on the crystal's structure and ground state.", "In a crystal of molecules, the gap in r²SCAN+rVV10 was typically 35 to 45% narrower than by G₀W₀ in our tests."], "values": {"electron_mass_mₑ": 19, "electron_masses_by_direction_mₑ": {"at 11° from [110]": 12, "at 8° from [10−1]": 18, "at 26° from [1−11]": "over 50"}, "electron_density_of_states_mass_mₑ": 13, "effective_density_of_conduction_states_at_300_K_per_cm3": 1.1e+21, "conduction_bottom_at": "near k = (0.14, 0.46, 0.11)", "distance_to_the_next_conduction_band_eV": 0.0, "hole_mass_mₑ": "over 50", "hole_masses_by_direction_mₑ": {"at 5° from [1−10]": 42, "at 15° from [11−1]": "over 50", "at 14° from [101]": "over 50"}, "hole_density_of_states_mass_mₑ": 20, "effective_density_of_valence_states_at_300_K_per_cm3": 2.2e+21, "valence_top_at": "zone-boundary point k = (0, 0.5, 0)", "distance_to_the_next_valence_band_eV": 0.0}, "structure": {"cell": {"a": 6.627, "b": 9.437, "c": 9.724, "alpha": 84.3, "beta": 82.8, "gamma": 74.45}, "sites": [["C", "2i", 0.0449, 0.0434, 0.2003], ["C", "2i", 0.183, 0.9295, 0.1007], ["C", "2i", 0.2404, 0.4138, 0.9918], ["C", "2i", 0.2601, 0.2868, 0.7919], ["C", "2i", 0.2755, 0.2451, 0.3689], ["C", "2i", 0.2838, 0.5332, 0.9121], ["C", "2i", 0.3047, 0.4036, 0.7077], ["C", "2i", 0.3159, 0.5282, 0.7683], ["C", "2i", 0.4307, 0.1317, 0.2771], ["H", "2i", 0.0698, 0.2508, 0.5311], ["H", "2i", 0.1451, 0.9399, 0.6292], ["H", "2i", 0.1578, 0.7209, 0.2918], ["H", "2i", 0.1686, 0.5659, 0.3756], ["H", "2i", 0.1961, 0.2071, 0.9907], ["H", "2i", 0.2147, 0.4076, 0.104], ["H", "2i", 0.2497, 0.1853, 0.7543], ["H", "2i", 0.2584, 0.7731, 0.4825], ["H", "2i", 0.2895, 0.6291, 0.9624], ["H", "2i", 0.3295, 0.3962, 0.5962], ["H", "2i", 0.3492, 0.6219, 0.7052], ["H", "2i", 0.3541, 0.9082, 0.454], ["H", "2i", 0.3799, 0.8879, 0.8963], ["O", "2i", 0.033, 0.1748, 0.1781], ["O", "2i", 0.0508, 0.0165, 0.6936], ["O", "2i", 0.1373, 0.6715, 0.3861], ["O", "2i", 0.1896, 0.1802, 0.4756], ["O", "2i", 0.216, 0.7957, 0.1349], ["O", "2i", 0.241, 0.3776, 0.3401], ["O", "2i", 0.2518, 0.9883, 0.9879], ["O", "2i", 0.3116, 0.8409, 0.529], ["O", "2i", 0.4548, -0.0006, 0.3051], ["O", "2i", 0.4779, 0.8079, 0.8288], ["N", "2i", 0.2296, 0.2955, 0.9298]], "relaxed_in": "r²SCAN+rVV10", "starting_structure": "a measured one from the Crystallography Open Database"}, "ground_state": {"method": "r²SCAN+rVV10", "program": "dft", "energy_above_hull_meV_per_atom": 132, "magnetic_order": "none"}, "notes_on_the_results": {"notes": ["The conduction band comes within 0.02 eV of its bottom at the zone-boundary point k = (0, 0.5, 0) too.", "Electrons, whose edge lies at a point near k = (0.14, 0.46, 0.11): 11.9 mₑ at 11° from [110], 18.5 at 8° from [10−1] and 51 at 26° from [1−11], with a harmonic mean of 19.0. Their band comes within 0.02 eV of that edge at the zone-boundary point k = (0, 0.5, 0), where the gap counts as direct. Their density-of-states mass, with all bands and valleys, is 12.7 mₑ. At the edge's own wavevector, the next band lies 0.15 eV higher. Among the states within 0.1 eV of the edge, that vertical distance falls to zero.", "Holes, whose edge lies at the zone-boundary point k = (0, 0.5, 0): 41.8 mₑ at 5° from [1−10], 180 at 15° from [11−1] and 340 at 14° from [101], with a harmonic mean of 93. Their density-of-states mass, with all bands and valleys, is 19.9 mₑ. At the edge's own wavevector, the next band lies 0.05 eV lower. Among the states within 0.1 eV of the edge, that vertical distance falls to zero.", "The remaining notes are on the crystal's structure and ground state.", "Its volume ends 9% smaller than in the measured structure from which it began. The calculation leaves out thermal and zero-point expansion."], "on_the_method": {"known_error": "We have no test on crystals of molecules or on bands as narrow as its electrons' and holes', whose masses depend strongly on the functional, and whose real carriers often hop as small polarons."}}, "run_times": {"this_property": ["r²SCAN+rVV10 single point with band energies, 6 runs (66 atoms, 18 k-points): from 14 s (bands at 1 k-point) to 62 s (bands at 48 k-points) on 16 vCPUs, summing to 4.2 min.", "BoltzTraP2, band interpolation and Boltzmann transport (66 atoms, 8 bands, 370 irreducible k-points): 6 s on 4 vCPUs (AMD EPYC).", "Together these used 68 vCPU-minutes."]}}